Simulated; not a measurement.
{"formula": "HfCuAu", "space_group": "I4mm", "property": "a calculation that gave no result", "of": {"calculation": "magnetocrystalline anisotropy", "settings": {"functional": "r2SCAN", "self-consistent": false}}, "method": {"name": "magnetocrystalline anisotropy, for the crystal as relaxed in r²SCAN", "program": "dft"}, "caution": "The crystal's structure or ground state is in some doubt; see the notes after the results.", "structure": {"cell": {"a": 3.411, "c": 8.601}, "sites": [["Hf", "2a", 0, 0, 0], ["Cu", "2a", 0, 0, 0.3333], ["Au", "2a", 0, 0, 0.6774]], "relaxed_in": "r²SCAN", "starting_structure": "a calculated one, made by putting other elements into a structure from the Materials Project or the Crystallography Open Database and relaxing it with the learned potential PET-OMat"}, "ground_state": {"method": "r²SCAN", "program": "dft", "energy_above_hull_meV_per_atom": 64, "magnetic_order": "ferromagnetic", "kind_of_order_is_decided_in_this_method": false}, "notes_on_the_results": {"notes": ["The anisotropy is not settled, since the spins' response to spin–orbit coupling could not be solved.", "The remaining notes are on the crystal's structure and ground state.", "The magnetic order is undecided, since a rougher run with opposed spins, which are slight within the atomic spheres, ended near or below parallel spins and wasn't followed up. DFT often gives a metal weak moments that the real one lacks, so this one's may not be real."]}, "run_times": {"this_calculation": ["r²SCAN single point with force-theorem magnetic anisotropy, stopped by an error (3 atoms, 864 k-points, spin-polarised): 20 s on 16 vCPUs (AMD EPYC)."]}}